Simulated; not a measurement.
{"formula": "Co2CrTe6", "space_group": "R3", "property": "orbital make-up of the electronic states", "method": {"name": "r²SCAN, with Löwdin's projections of the states", "program": "our DFT code", "known_error": "In our tests on 61 crystals, our DFT code and VASP agreed within 0.05 eV on a centre and 1 point on a share nine times in ten, but another choice of orbitals often changes a share by 10 to 60% of itself, and typically moves a centre by 0.1 eV, or by 0.3 for an early metal's d and 0.7 for a metal's p."}, "notes": ["Our DFT code projects the states on free atoms' orbitals, made orthogonal by Löwdin's method, and our own script averages over energy, so counts and shares are approximate.", "A shell's centre is the mean energy of the middle 80% of its filled states, over all its element's atoms, and its marks are the means around their 10% and 90% points. Its count includes its share of the bonds, so a formally empty shell has one too.", "Energies are from the Fermi level, and states are counted down to −12 eV, or −17 for Cr 3d, Te 5s and Te 5p. A shell may have gaps between its marks, so its centre is a mean and needn't be a level. Weight in a distant band can pull a mark far out, and the centre too.", "Densities of states are of both spins, and are converged to about 5%, except beside narrow peaks and in dips. Those at the Fermi level are averaged over about 0.1 eV, so beside a steep edge they take in its tail.", "The rest of the states lies in shells that aren't named, such as most elements' outer s, or in no orbital, as between the atoms. Most metals' empty p shells aren't projected on, so their neighbours' counts and shares take in part of that weight.", "These states are calculated without spin–orbit coupling, which would split Te 5p.", "The remaining notes are on the crystal's structure and ground state.", "r²SCAN can give a metal moments that are too large, or that the real one lacks, and can choose the wrong order."], "values": {"filled_shells": {"Co 3d": {"electrons_per_atom": 8.0, "centre_eV": -1.71, "lower_mark_eV": -3.6, "upper_mark_eV": -0.5}, "Cr 3d": {"electrons_per_atom": 5.0, "centre_eV": -2.17, "lower_mark_eV": -4.5, "upper_mark_eV": -0.9}, "Te 5s": {"electrons_per_atom": 1.9, "centre_eV": -11.46, "lower_mark_eV": -12.8, "upper_mark_eV": -7.8}, "Te 5p": {"electrons_per_atom": 4.2, "centre_eV": -3.2, "lower_mark_eV": -5.6, "upper_mark_eV": -0.7}}, "states_at_the_fermi_level_per_eV_per_atom": 0.62, "mean_states_per_eV_per_atom_in_ranges_from_the_fermi_level": {"−1.5 to 0 eV": 1.06, "−0.3 to 0 eV": 0.79, "0 to 0.3 eV": 0.39, "0 to 1.5 eV": 0.52}, "shares_at_the_fermi_level_percent": {"Te 5p": 54, "Co 3d": 34, "Cr 3d": 6, "Te 5s": 2, "the rest": 3}, "states_at_the_fermi_level_per_eV_per_atom_of_its_element": {"Co 3d": 0.95, "Cr 3d": 0.36, "Te 5s": 0.023, "Te 5p": 0.51}}, "structure": {"cell": {"a": 6.685, "c": 16.272}, "sites": [["Co", "3a", 0, 0, 0], ["Co", "3a", 0, 0, 0.1764], ["Cr", "3a", 0, 0, 0.5005], ["Te", "9b", 0.0083, 0.3458, 0.9257], ["Te", "9b", 0.0002, 0.646, 0.4223]], "relaxed_in": "r²SCAN", "starting_structure": "a calculated one from the Alexandria database"}, "ground_state": {"method": "r²SCAN", "program": "our DFT code", "energy_above_hull_meV_per_atom": 140, "magnetic_order": "antiferromagnetic"}, "notes_on_the_results": {"notes": ["Within 1.5 eV of the Fermi level the density of states, per eV and atom and averaged over about 0.1 eV, is highest (1.46) at −1.45 eV. Within 1.5 eV of the Fermi level it is lowest (0.20) at +0.25 eV."]}, "run_times": {"this_property": ["Our DFT code, r²SCAN single point with density of states (18 atoms, 6×6×6 k-mesh, 12×12×12 k-mesh for the density of states, spin-polarised): 9.1 min on 16 vCPUs (Intel Xeon)."]}}